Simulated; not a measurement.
{"formula": "Tl3US4", "space_group": "Cmmm", "property": "orbital make-up of the electronic states", "method": {"name": "r²SCAN+rVV10, with Löwdin's projections of the states", "program": "our DFT code", "known_error": "In our tests on 61 crystals, our DFT code and VASP agreed within 0.05 eV on a centre and 1 point on a share nine times in ten, but another choice of orbitals often changes a share by 10 to 60% of itself, and typically moves a centre by 0.1 eV, or by 0.3 for an early metal's d and 0.7 for a metal's p."}, "notes": ["Our DFT code projects the states on free atoms' orbitals, made orthogonal by Löwdin's method, and our own script averages over energy, so counts and shares are approximate.", "A shell's centre is the mean energy of the middle 80% of its filled states, over all its element's atoms, and its marks are the means around their 10% and 90% points. Its count includes its share of the bonds, so a formally empty shell has one too.", "Energies are from the valence-band top, and states are counted down to −12 eV, or −17 for Tl 6s, Tl 6p, U 6d and S 3p. A shell may have gaps between its marks, so its centre is a mean and needn't be a level. Weight in a distant band can pull a mark far out, and the centre too.", "In reality the 5f states of U are much changed by spin–orbit coupling and by correlation, which are left out, so their figures are only a rough guide.", "The shares of the highest filled and the lowest empty state are means over any states that are degenerate with them. Those within 0.3 eV can differ, since a flatter band nearby can outweigh that state.", "The rest of the states lies in shells that aren't named, such as most elements' outer s, or in no orbital, as between the atoms. Most metals' empty p shells aren't projected on, so their neighbours' counts and shares take in part of that weight.", "The d shell of U is wide enough to take in part of the neighbours' states, so its weight in the filled states can be too high.", "These states are calculated without spin–orbit coupling, which would split Tl 6p.", "The remaining notes are on the crystal's structure and ground state.", "A partly filled 5f shell has several states in r²SCAN, and a calculation can end in one that is up to 0.1 eV per atom above the lowest, with another gap and another ranking of the magnetic orders.", "The ground state's moments on uranium are the spins alone, without the orbital moments that spin–orbit coupling brings. The real moments on uranium, and their order, may be quite different, or they may vanish.", "r²SCAN puts the filled 5f levels of uranium too high and the empty ones too low, so the real gap may be much wider than r²SCAN's.", "The ground state's two gaps alone don't show whether spin–orbit coupling has inverted the bands.", "With spin–orbit coupling a gap in r²SCAN+rVV10 is usually too narrow, unless the bands are inverted, so it needn't be nearer the real one than the gap without.", "r²SCAN+rVV10 can choose the wrong magnetic order, or give one to a crystal that really has none."], "caution": "The crystal's structure or ground state is in some doubt; see the notes after the results.", "structure": {"cell": {"a": 8.865, "b": 12.27, "c": 4.092}, "sites": [["Tl", "2a", 0, 0, 0], ["Tl", "4f", 0.25, 0.25, 0.5], ["U", "2b", 0.5, 0, 0], ["S", "4h", 0.2973, 0, 0.5], ["S", "4i", 0, 0.2943, 0]], "relaxed_in": "r²SCAN+rVV10", "starting_structure": "a calculated one from the Alexandria database"}, "values": {"filled_shells": {"Tl 6s": {"electrons_per_atom": 1.9, "centre_eV": -4.56, "lower_mark_eV": -6.3, "upper_mark_eV": -0.8}, "Tl 6p": {"electrons_per_atom": 0.9, "centre_eV": null, "lower_mark_eV": null, "upper_mark_eV": -1.8}, "U 6d": {"electrons_per_atom": 2.6, "centre_eV": null, "lower_mark_eV": null, "upper_mark_eV": -1.4}, "U 5f": {"electrons_per_atom": 2.8, "centre_eV": -1.27, "lower_mark_eV": -2.8, "upper_mark_eV": -0.5}, "S 3p": {"electrons_per_atom": 4.4, "centre_eV": -2.6, "lower_mark_eV": -4.7, "upper_mark_eV": -1.2}}, "shares_within_0.3_eV_of_the_valence_band_top_percent": {"S 3p": 38, "Tl 6s": 30, "U 5f": 21, "U 6d": 7, "Tl 6p": 2, "the rest": 3}, "shares_within_0.3_eV_of_the_conduction_band_bottom_percent": {"U 5f": 81, "S 3p": 8, "Tl 6p": 5, "U 6d": 3, "Tl 6s": 1, "the rest": 2}, "shares_of_the_highest_filled_state_percent": {"U 5f": 47, "S 3p": 30, "Tl 6s": 19, "Tl 6p": 2, "the rest": 2}, "shares_of_the_lowest_empty_state_percent": {"U 5f": 78, "Tl 6p": 9, "U 6d": 6, "S 3p": 5, "the rest": 2}}, "ground_state": {"method": "r²SCAN+rVV10", "program": "our DFT code", "energy_above_hull_meV_per_atom": 32, "magnetic_order": "antiferromagnetic"}, "notes_on_the_results": {"notes": ["Part of Tl 6p lies far down, among the s bands, which pull its lower mark down to −12.4 eV, and can pull its centre too, which comes out at −4.64 eV, so neither is given as a value.", "Part of U 6d lies far down, among the s bands, which pull its lower mark down to −12.7 eV, and can pull its centre too, which comes out at −4.89 eV, so neither is given as a value.", "The remaining notes are on the crystal's structure and ground state.", "Another structure of this formula, one built by analogy with a form of Na₃US₄, in space group P2/c, lies 26 meV per atom below the crystal."]}, "run_times": {"this_property": ["Our DFT code, r²SCAN+rVV10 single point with density of states (16 atoms, 5×5×5 k-mesh, 9×9×9 k-mesh for the density of states, spin-polarised): 94 s on 16 vCPUs (Intel Xeon)."]}}